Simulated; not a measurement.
{"formula": "Ag2CO3", "space_group": "P2_1/m", "property": "point defect", "of": {"defect": "Cl on O's site", "site": ["O", "2e", 0.9721, 0.25, 0.9607]}, "method": {"name": "HSE06 supercell at one k-point, with the atoms held where r²SCAN left them after a search in PBEsol, and corrected for its size", "program": "VASP 6.6.1, with our DFT code for the band gap and the permittivities, and pydefect 0.10.1 for the correction"}, "notes": ["Only the nearest neighbours are listed, so longer bonds may be left out.", "A shallow level's depth isn't the hybrid's own, since the model takes its mass and permittivity from the study in r²SCAN.", "The remaining notes are on the crystal's structure and ground state.", "r²SCAN puts Cu's and Ag's filled d levels too high, so such a compound's gap is typically 0.8 to 1.5 eV too narrow, and can close."], "caution": "Some of these results are doubtful; see the notes after them.", "values": {"host_band_gap_eV": 1.88, "stable_charges": [1, 0], "further_charges_may_be_stable": true, "transition_levels": [{"charges": "+1/0", "above_valence_band_eV": 1.81, "below_conduction_band_eV": 0.07, "kind": "shallow donor"}]}, "structure": {"cell": {"a": 3.182, "b": 9.643, "c": 4.901, "beta": 93.57}, "sites": [["Ag", "4f", 0.2359, 0.0716, 0.2007], ["C", "2e", 0.7958, 0.25, 0.715], ["O", "2e", 0.9721, 0.25, 0.9607], ["O", "4f", 0.2915, 0.6348, 0.4066]], "relaxed_in": "r²SCAN", "starting_structure": "a measured one from the Crystallography Open Database"}, "ground_state": {"method": "r²SCAN", "program": "our DFT code", "energy_above_hull_meV_per_atom": 0, "magnetic_order": "none"}, "notes_on_the_results": {"notes": ["Charges from +1 to −1 were calculated, in a supercell of 72 atoms whose images lie 9.8 Å apart. There, at one mean-value k-point, away from Γ, VASP relaxed eleven defect structures with PBEsol, and then, with r²SCAN, the best at each charge that the defect held. A relaxation stops, often at its first step in the second functional, once it is predicted to gain under 4 meV more in the first or 8 meV in the second, and that gain is counted. One that runs out of steps may have up to 50 meV left. The size correction (after Kumagai and Oba) uses a static permittivity taken as 8.9 to 16.7 by axis. In our DFT code's perturbation theory with r²SCAN a polar vibration is too near zero in frequency to fix the permittivity, and that vibration is taken as real and very soft. Of two sites it is on the one that is lowest at a charge of +1, by 0.21 eV in PBEsol. Its other charges were started only there, and on another site its levels may differ.", "VASP then ran HSE06 on three of the defect's structures and on the perfect cell, with the atoms held. Those are the states that were stable in r²SCAN or might become so, and the hybrid hasn't tested any other charge. The valence-band top is the perfect cell's highest level, moved by r²SCAN's step from its k-point to the true top, and the gap of 1.9 eV is HSE06's by our DFT code.", "As the Fermi level rises through the gap, the defect's charge goes from +1 to 0. (+1/0) is shallow: no deeper state of its electron was found, and a hydrogen-like model with a calculated band mass of 0.74 free-electron masses binds it by roughly 0.072 eV. No negative state was found to be stable in the gap (though the crossing (+1/−1) lies only 0.03 eV inside the conduction band).", "Counting from the valence-band top, the study from r²SCAN's energies, in the same gap, has (+1/0) shallow, about 0.072 eV from the conduction-band bottom by a hydrogen-like model.", "At a charge of +1, it has 2 Ag at 2.36 Å, 1 C at 2.35 Å and 2 O at 2.82 Å, where O had 1 C at 1.30 Å, 2 Ag at 2.22 Å and 2 O at 2.23 Å, and lies 0.3 Å off the site, and one C atom has moved 0.8 Å away from the defect's site.", "At a charge of −1 the extra electrons spread widely from each of the search's usual starting structures that settled in PBEsol, whose conduction band lies too low. So three distorted starting structures were relaxed again at a k-point where that band lies 0.47 eV higher. None gave a settled structure with those electrons localised in the gap. A DX centre isn't ruled out."], "on_the_method": {"known_error": "Twenty donors' levels were 0.13 eV from measured ones on average, but the eight deeper than 0.1 eV were 0.3 off and the worst 1.2."}}, "run_times": {"this_property": ["Our DFT code, r²SCAN single point (12 atoms, 56 k-points): 8 s on 4 vCPUs (Intel Xeon 6975P-C).", "Our DFT code, HSE06 single point with band energies (12 atoms, 108 k-points, bands at 5 k-points): 65 s on 16 vCPUs (AMD EPYC).", "Our DFT code, r²SCAN single point with band energies (12 atoms, 135 k-points, bands at 4 k-points): 7 s on 4 vCPUs (Intel Xeon).", "Our DFT code, r²SCAN DFPT Γ-point phonons, permittivity and Born charges with their ground state (12 atoms, 96 k-points, further k-points of its own for the field's response): 5.8 min on 4 vCPUs (Intel Xeon Platinum 8375C).", "Our DFT code, r²SCAN DFPT Γ-point phonons with their ground state (12 atoms, 432 k-points): 5 s on one H100 GPU.", "pydefect, finite-size charge corrections, 12 runs: 2 to 3 s each on 4 vCPUs (AMD EPYC), summing to 30 s.", "Its runs, timed or not, include those on the perfect crystal, and the semilocal search for the defect's structures."]}}